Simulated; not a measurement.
{"case": "Ni in place of Pt at the interface of PtSi(001) on Si(001)", "method": "The results below are calculated by density functional theory, and not measured. Each follows the name of its functional. The learned potential PET-MAD relaxed 267 starting structures. From its lowest, r²SCAN in our DFT code (PAW, 500 eV, Gaussian smearing of 0.1 eV) relaxed 23 to 0.02 eV/Å on a shifted 2×2 k-mesh, and gave the listed sites' values on 4×4. The slab has a dipole correction. Its two ends are held, at the distance that PET-MAD's relaxation or else the clean cell gave, unless r²SCAN's stress across it was over 0.3 GPa and so reset that. HSE06, also in our DFT code, ran on the whole cell at r²SCAN's structures. Its value is its difference from r²SCAN on 2×2, added to r²SCAN's. Taking that on 2×2 with another shift instead moves the energies and shifts that are given by up to 0.03 eV. For 1 of HSE06's sites our DFT code warned that a state with a gap or unpaired electrons might lie lower, which wasn't pursued. Band edges are the bulk crystal's in the same functional, placed in the cell by the potential at its atoms. A site has spin only where a moment is given. Nothing has spin–orbit coupling.", "check_against_measurements": "This method failed its check against measurements: r²SCAN missed 14 segregation and partition energies at silicides and germanides by 0.46 eV (root mean square), against 0.28 eV for guessing zero, though nearly all of those rest on one study each and about half weren't at equilibrium. Its shifts at the lowest site missed 22 measured changes in the effective barrier, mostly at unknown densities of dopant, by 0.26 eV, against 0.29 eV for guessing no change, and had the right sign for only 11 of the 15 that were 0.1 eV or more. No measurement tested the segregation energy from the semiconductor's interior, which site is lowest, the barriers themselves, or any value in HSE06 or at the lower density.", "numerical_checks": "In 24 cases at contacts, r²SCAN single points in VASP came within 0.08 eV of our DFT code's for one segregation energy each and any shift, and a finer k-mesh moved those by up to 0.04 eV. A longer search found no lower site for that energy but for a form of Se in Si that only a dense sheet can take. A slab thinner by a fifth moved four dopants' energies at one contact by up to 0.07 eV from the semiconductor's interior and 0.13 eV from the metal's.", "limits": "This is one ordered interface at 0 K, with one dopant atom in each cell. It has no steps, dislocations, vacancies, clusters or second phases, which can dominate a real sample, and nothing tests whether so much of the dopant would dissolve.", "interface": "Calculated figures here are r²SCAN's, unless another method is named. PtSi (MnP type, space group Pnma, with a = 5.61, b = 3.61 and c = 5.95 Å before straining) is laid with its (001) face on Si(001), and its [0 1 0] direction along the semiconductor's [1 0 0]. The semiconductor has r²SCAN's own lattice, and the contact is strained to fit it, by +0.5% along that direction and −3.0% across it. That leaves it under a mean compression of 2.9 GPa, which a relaxed film lacks. That stress raises a dopant's energy inside the contact by about 0.09 eV for each 5 Å³ that it adds, and does the opposite for one that shrinks the crystal. This orientation was picked because it fits a small cell, and needn't be the one in which a real film grows. Inside the contact, atoms have relaxed 0.07 Å (root mean square) off the strained crystal's sites. The Si ends in a plane of 8 Si, with 2 bonds between those atoms. The next plane has 2 Si, and the one over it 6 Si. The bonds from the semiconductor to the contact, up to 1.2 times the sum of the covalent radii, are 10 Si–Si of 2.32 to 2.49 Å and 2 Si–Pt of 2.44 Å. The contact lacks 1 Pt, whose site 2.6 Å over the boundary is empty. The slab has 29 Å of the semiconductor under 15 Å of the contact. The contact's far face is held on the strained crystal's sites, and is bare. Hydrogen closes every bond of the semiconductor's far face. The learned potential PET-MAD searched over where each crystal ends and how the two lie, with single atoms of Pt and Si added or removed, and r²SCAN relaxed 10 of its lowest structures. The lowest of those was taken. Short anneals with that potential then found no lower arrangement of the same atoms. The search may have missed a lower structure, and kept only abrupt ones, so any mixing or further reaction of the two crystals is left out. The structure wasn't compared with a measured one.", "definitions": "The segregation energy is that of the cell with Ni on the lowest site found at the interface, less that with it on the lowest found in one side's interior, both in place of Pt. It is negative where the dopant prefers the interface, which reaches from about 2.7 Å under the boundary to 3.6 Å over it. The boundary is the height at which Si, below, meets PtSi. The energies in sites count from that lowest site at the interface. Every cell is neutral and has one dopant, so in an interior too the dopants form a sheet. Its carriers can pass to the other side, 1 to 2 nm away, so that reference isn't a bulk crystal's at a set Fermi level. The shift is the doped cell's barrier for electrons less the clean cell's, from the electrostatic potential at the deep atoms of each side, so that it includes any band bending in the first 1 to 2 nm. The barrier for holes changes by as much the other way. A barrier lies between the Fermi level and a band edge of bulk Si, and is negative where the Fermi level is in that band. Ni was also tried in place of Si or as an interstitial, with DFT only where the potential put that near the lowest. Sites that replace different atoms are compared at the chemical potentials that the crystals Si and PtSi set.", "warnings": ["There is no value at a lower density, so how far the results are from a lone dopant's is untested.", "Some of these results are doubtful; see the notes after them."], "dopant_density_in_1e14_per_cm2": 0.84, "segregation_energy_eV": {"from the interior of PtSi": {"r2SCAN": 0.01, "HSE06": -0.06}}, "electron_barrier_shift_eV": {"r2SCAN": -0.01, "HSE06": -0.01}, "lowest_site_at_the_interface": {"relaxed_in": "r2SCAN", "place": "the fourth atomic layer of PtSi", "sort": "in place of Pt", "height_over_the_boundary_A": 2.6, "neighbours": "6 Si at 2.34 to 2.99 Å and 5 Pt at 2.69 to 3.08 Å", "replaces_atom": 211}, "barriers_eV": {"r2SCAN": {"clean": {"for electrons": 0.75, "for holes": 0.03}, "doped": {"for electrons": 0.74, "for holes": 0.04}}, "HSE06": {"clean": {"for electrons": 1.0, "for holes": 0.15}, "doped": {"for electrons": 0.99, "for holes": 0.16}}}, "over_all_sorts_of_site_in_r2SCAN": {"lowest_sort": {"at the interface": "as an interstitial", "inside Si": "as an interstitial", "inside PtSi": "in place of Pt"}, "segregation_energy_eV": {"from the interior of Si": -1.83, "from the interior of PtSi": -0.15}, "electron_barrier_shift_eV": -0.04}, "sites": [{"relaxed_in": "r2SCAN", "place": "the interior of Si", "sort": "as an interstitial", "height_over_the_boundary_A": -16.1, "neighbours": "6 Si at 2.29 to 2.35 Å", "counts_as_the_interface": false, "energy_eV": {"r2SCAN": 1.66}}, {"relaxed_in": "r2SCAN", "place": "the interior of Si", "sort": "as an interstitial", "height_over_the_boundary_A": -15.1, "neighbours": "6 Si at 2.29 to 2.35 Å", "counts_as_the_interface": false, "energy_eV": {"r2SCAN": 1.67}}, {"relaxed_in": "r2SCAN", "place": "the interface", "sort": "as an interstitial", "height_over_the_boundary_A": 0.2, "neighbours": "5 Si at 2.19 to 2.57 Å and 2 Pt at 2.72 to 2.74 Å", "counts_as_the_interface": true, "energy_eV": {"r2SCAN": -0.16, "HSE06": -0.17}, "electron_barrier_shift_eV": {"r2SCAN": -0.04, "HSE06": -0.06}}, {"relaxed_in": "r2SCAN", "place": "the fourth atomic layer of PtSi", "sort": "in place of Pt", "height_over_the_boundary_A": 2.6, "neighbours": "6 Si at 2.34 to 2.99 Å and 5 Pt at 2.69 to 3.08 Å", "replaces_atom": 211, "counts_as_the_interface": true, "energy_eV": {"r2SCAN": 0.0, "HSE06": 0.0}, "electron_barrier_shift_eV": {"r2SCAN": -0.01, "HSE06": -0.01}}, {"relaxed_in": "r2SCAN", "place": "the fourth atomic layer of PtSi", "sort": "in place of Pt", "height_over_the_boundary_A": 2.7, "neighbours": "5 Si at 2.26 to 2.49 Å and 4 Pt at 2.68 to 2.88 Å", "replaces_atom": 225, "counts_as_the_interface": true, "energy_eV": {"r2SCAN": 0.09}, "electron_barrier_shift_eV": {"r2SCAN": -0.02}}, {"relaxed_in": "r2SCAN", "place": "the fourth atomic layer of PtSi", "sort": "in place of Pt", "height_over_the_boundary_A": 2.7, "neighbours": "5 Si at 2.33 to 2.62 Å and 4 Pt at 2.74 to 2.80 Å", "replaces_atom": 211, "counts_as_the_interface": true, "energy_eV": {"r2SCAN": 0.01, "HSE06": -0.04}, "electron_barrier_shift_eV": {"r2SCAN": 0.01, "HSE06": 0.03}}, {"relaxed_in": "r2SCAN", "place": "the fourth atomic layer of PtSi", "sort": "in place of Pt", "height_over_the_boundary_A": 2.8, "neighbours": "5 Si at 2.23 to 2.60 Å and 4 Pt at 2.71 to 2.82 Å", "replaces_atom": 232, "largest_move_of_another_atom_A": 0.8, "counts_as_the_interface": true, "energy_eV": {"r2SCAN": 0.03}, "electron_barrier_shift_eV": {"r2SCAN": 0.03}}, {"relaxed_in": "r2SCAN", "place": "the interior of PtSi", "sort": "in place of Pt", "height_over_the_boundary_A": 7.9, "neighbours": "6 Si at 2.32 to 2.67 Å and 4 Pt at 2.74 to 2.97 Å", "replaces_atom": 237, "counts_as_the_interface": false, "energy_eV": {"r2SCAN": 0.0}}, {"relaxed_in": "r2SCAN", "place": "the interior of PtSi", "sort": "in place of Pt", "height_over_the_boundary_A": 7.9, "neighbours": "6 Si at 2.29 to 2.69 Å and 4 Pt at 2.75 to 2.98 Å", "replaces_atom": 276, "counts_as_the_interface": false, "energy_eV": {"r2SCAN": -0.01, "HSE06": 0.06}}], "change_in_an_electrons_potential_energy": {"about": "In r²SCAN, with the dopant on that lowest site: the median over the other atoms in slices of 4 Å, against the deep atoms of Si.", "height_over_the_boundary_A": [-29, -27, -22, -18, -14, -10, -6, -2, 2, 6, 10, 14], "eV": [0.0, 0.0, 0.0, 0.0, 0.0, 0.0, 0.0, 0.0, 0.0, 0.01, 0.01, 0.01]}, "structures": {"about": "Cartesian positions in Å, both relaxed in r²SCAN. The doped one has the lowest site at the interface, and began from PET-MAD's relaxed structure. Atoms count from 1.", "cell": [[7.6993, 7.6993, 0.0], [-7.6993, 7.6993, 0.0], [0.0, 0.0, 58.7705]], "boundary_z": 37.02, "held_atoms": [1, 2, 9, 10, 17, 18, 25, 26, 33, 34, 41, 42, 49, 50, 57, 58, 65, 66, 67, 68, 69, 70, 71, 72, 73, 74, 75, 76, 77, 78, 79, 80, 245, 246, 247, 248, 258, 259, 260, 261, 271, 272, 273, 274, 284, 285, 286, 287, 297, 298, 299, 300, 310, 311, 312, 313], "clean": ["Si 7.388 7.701 7.873", "Si 0.037 1.927 9.159", "Si -5.742 5.777 10.518", "Si -5.779 7.702 11.878", "Si 3.845 11.553 13.239", "Si -3.850 5.779 14.600", "Si -1.925 1.930 15.961", "Si -1.925 3.855 17.322", "Si -0.311 3.851 7.873", "Si 0.037 5.776 9.159", "Si -5.742 9.627 10.518", "Si 1.921 3.853 11.878", "Si -3.854 7.703 13.239", "Si -3.850 9.629 14.600", "Si -1.925 5.780 15.960", "Si -1.925 7.705 17.322", "Si 3.539 11.551 7.873", "Si -3.813 5.776 9.159", "Si -1.892 1.928 10.518", "Si -1.929 3.853 11.878", "Si 7.695 7.703 13.239", "Si -0.001 1.929 14.599", "Si -5.775 5.780 15.960", "Si -5.775 7.705 17.321", "Si -4.161 7.701 7.873", "Si -3.813 9.626 9.159", "Si -1.892 5.777 10.518", "Si -1.929 7.702 11.878", "Si -0.004 3.854 13.239", "Si 0.000 5.779 14.599", "Si 1.924 1.930 15.960", "Si 1.924 3.855 17.322", "Si 3.538 3.851 7.873", "Si 3.886 5.776 9.159", "Si -1.892 9.627 10.518", "Si -1.929 11.552 11.878", "Si -0.004 7.703 13.239", "Si -0.001 9.629 14.599", "Si 1.924 5.780 15.961", "Si 1.924 7.705 17.322", "Si 3.538 7.701 7.873", "Si 3.886 9.626 9.159", "Si -1.892 13.477 10.518", "Si 5.770 7.702 11.878", "Si -0.004 11.553 13.239", "Si -0.001 13.478 14.599", "Si 1.924 9.629 15.960", "Si 1.924 11.555 17.322", "Si -0.311 7.701 7.873", "Si 0.037 9.626 9.159", "Si 1.957 5.777 10.518", "Si 1.921 7.703 11.878", "Si 3.845 3.854 13.239", "Si 3.849 5.779 14.600", "Si -1.925 9.629 15.961", "Si -1.925 11.555 17.322", "Si -0.311 11.551 7.873", "Si 0.037 13.476 9.159", "Si 1.957 9.627 10.518", "Si 1.921 11.552 11.878", "Si 3.845 7.703 13.239", "Si 3.849 9.629 14.600", "Si 5.774 5.780 15.960", "Si 5.774 7.705 17.322", "H 5.915 7.701 7.670", "H -7.444 7.701 6.500", "H 0.256 3.851 6.500", "H -1.784 3.851 7.670", "H -3.594 3.851 6.500", "H 2.065 11.551 7.670", "H -3.594 7.701 6.500", "H -5.634 7.701 7.670", "H 2.065 3.851 7.670", "H -3.594 11.551 6.500", "H 4.105 7.701 6.500", "H 2.065 7.701 7.670", "H 0.256 7.701 6.500", "H -1.784 7.701 7.670", "H 0.256 11.551 6.500", "H -1.784 11.551 7.670", "Si 0.000 0.006 18.683", "Si 0.000 1.931 20.044", "Si -5.773 5.782 21.406", "Si -5.771 7.707 22.766", "Si -3.847 3.858 24.129", "Si -3.846 5.784 25.489", "Si -1.915 1.934 26.848", "Si -1.909 3.861 28.206", "Si 0.001 15.401 29.560", "Si 0.000 3.856 18.683", "Si 0.001 5.781 20.044", "Si 1.926 1.932 21.404", "Si 1.927 3.857 22.764", "Si -3.847 7.709 24.129", "Si -3.844 9.634 25.490", "Si -1.916 5.784 26.846", "Si -1.918 7.703 28.215", "Si 0.007 3.853 29.586", "Si -3.850 3.856 18.682", "Si -3.849 5.780 20.043", "Si -1.924 1.932 21.406", "Si -1.923 3.858 22.767", "Si 0.003 0.008 24.125", "Si 0.005 1.933 25.485", "Si -5.773 5.782 26.847", "Si -5.772 7.709 28.203", "Si 3.857 11.541 29.546", "Si -3.850 7.705 18.682", "Si -3.849 9.631 20.043", "Si -1.925 5.781 21.404", "Si -1.924 7.706 22.765", "Si 0.003 3.859 24.126", "Si 0.006 5.784 25.487", "Si 1.930 1.936 26.847", "Si 1.927 3.855 28.216", "Si -3.851 7.690 29.564", "Si 3.850 3.856 18.683", "Si 3.850 5.782 20.043", "Si -1.925 9.632 21.405", "Si -1.925 11.558 22.765", "Si 0.000 7.708 24.125", "Si -0.004 9.632 25.486", "Si 1.925 5.785 26.858", "Si 1.925 7.717 28.214", "Si 3.853 3.867 29.574", "Si 3.849 7.706 18.683", "Si 3.850 9.631 20.044", "Si 5.774 5.783 21.405", "Si 5.774 7.708 22.768", "Si -0.002 11.558 24.127", "Si 0.000 13.483 25.488", "Si 1.916 9.636 26.847", "Si 1.917 11.558 28.210", "Si 3.849 7.732 29.575", "Si 0.000 7.706 18.683", "Si 0.000 9.631 20.044", "Si 1.926 5.783 21.405", "Si 1.926 7.709 22.766", "Si 3.850 3.858 24.127", "Si 3.846 5.782 25.489", "Si -1.922 9.635 26.859", "Si -1.921 11.568 28.214", "Si 0.005 7.715 29.582", "Si 0.000 11.556 18.683", "Si 0.001 13.481 20.045", "Si 1.926 9.633 21.405", "Si 1.926 11.557 22.768", "Si 3.849 7.710 24.131", "Si 3.851 9.636 25.495", "Si 5.770 5.785 26.845", "Si 5.772 7.707 28.208", "Si -0.003 11.584 29.586", "Si -0.026 1.907 30.930", "Si 1.952 13.450 32.328", "Si -5.702 7.692 33.640", "Si -3.805 3.866 35.079", "Si -3.688 5.878 36.308", "Si 0.020 5.785 30.943", "Si -5.782 9.588 32.236", "Si 1.932 3.808 33.561", "Si -3.766 7.810 35.014", "Si -3.224 9.709 36.348", "Si -3.864 5.743 30.907", "Si 5.778 9.621 32.353", "Si -1.896 3.865 33.688", "Si -7.620 7.648 34.977", "Si 0.213 1.956 36.176", "Si -3.842 9.621 30.907", "Si -1.943 5.735 32.245", "Si -1.926 7.652 33.565", "Si 0.083 3.948 34.993", "Si 0.628 5.841 36.339", "Si 3.851 5.810 30.923", "Si -1.924 9.634 32.275", "Si -1.957 11.607 33.585", "Si -0.029 7.664 34.933", "Si -0.787 9.536 36.165", "Si 3.867 9.655 30.955", "Si 5.760 5.849 32.297", "Si 5.735 7.719 33.777", "Si -0.129 11.524 35.057", "Si -0.045 13.456 36.441", "Si 0.006 9.655 30.932", "Si 1.953 5.812 32.312", "Si 1.931 7.794 33.654", "Si 3.827 3.830 34.933", "Si 3.072 5.700 36.180", "Si 0.013 13.511 30.965", "Si 1.931 9.691 32.297", "Si 1.902 11.555 33.764", "Si 3.755 7.747 35.186", "Si 3.790 9.749 36.647", "Pt 0.093 6.270 38.673", "Pt 3.129 5.503 41.977", "Pt -2.775 11.153 42.594", "Pt 1.738 3.977 39.508", "Si 2.109 6.350 39.981", "Si 3.740 4.859 38.265", "Si -4.591 10.529 41.111", "Pt -3.806 10.092 38.690", "Pt -0.753 9.310 41.949", "Pt 1.087 7.320 42.585", "Pt -2.132 7.778 39.494", "Si -1.748 10.164 39.949", "Si -0.088 8.738 38.258", "Si -0.755 6.728 41.108", "Si 6.038 9.318 37.501", "Pt -2.739 3.463 39.058", "Pt 0.606 2.972 42.001", "Pt -5.290 8.627 42.569", "Pt -0.483 1.854 39.667", "Si -0.611 4.237 40.066", "Si 1.564 1.822 38.108", "Si -7.222 8.011 41.266", "Si 2.033 13.358 37.536", "Pt -6.547 7.315 39.065", "Pt -3.389 6.690 41.875", "Pt -1.451 4.789 42.484", "Si -4.453 7.938 39.997", "Si -2.215 5.683 38.151", "Si -3.489 4.249 41.149", "Pt 2.264 8.470 38.983", "Pt 5.771 8.152 41.946", "Pt -0.234 13.695 42.609", "Pt 4.494 6.758 39.697", "Si 4.357 9.133 40.195", "Si 6.459 7.060 38.195", "Si -2.095 13.064 41.233", "Pt -1.598 12.302 38.996", "Pt 1.892 11.986 41.955", "Pt 3.638 9.868 42.587", "Pt 0.654 10.643 39.713", "Si 0.496 13.011 40.188", "Si 2.595 11.126 38.342", "Si 1.773 9.237 41.227", "Si 1.165 4.891 43.258", "Pt -0.154 6.008 44.914", "Pt 3.211 5.586 47.955", "Pt -2.737 11.175 48.561", "Pt 1.944 4.250 45.627", "Si 1.220 4.907 49.340", "Si 1.852 6.658 46.273", "Si 3.841 4.803 44.258", "Si -4.641 10.587 47.260", "Pt -0.097 6.026 50.924", "Pt 1.828 4.101 51.614", "Si 1.853 6.643 52.270", "Si 3.778 4.718 50.268", "Si -2.737 8.671 43.203", "Pt -3.993 9.844 44.934", "Pt -0.635 9.436 47.956", "Pt 1.109 7.326 48.557", "Pt -1.909 8.081 45.610", "Si -2.631 8.755 49.337", "Si -2.002 10.489 46.275", "Si -0.016 8.648 44.250", "Si -0.800 6.741 47.256", "Pt -3.946 9.876 50.924", "Pt -2.021 7.951 51.614", "Si -1.996 10.492 52.270", "Si -0.071 8.567 50.268", "Si -1.404 2.366 43.216", "Pt -2.714 3.455 44.885", "Pt 0.645 3.017 47.959", "Pt -5.308 8.605 48.561", "Pt -0.613 1.698 45.609", "Si -1.346 2.341 49.339", "Si -0.722 4.101 46.263", "Si 1.294 2.256 44.241", "Si -7.219 8.039 47.262", "Pt -2.663 3.460 50.924", "Pt -0.738 1.535 51.614", "Si -0.713 4.076 52.270", "Si 1.212 2.151 50.268", "Si -5.297 6.191 43.237", "Pt -6.585 7.283 44.915", "Pt -3.208 6.861 47.957", "Pt -1.457 4.755 48.557", "Pt -4.468 5.541 45.592", "Si -5.197 6.188 49.341", "Si -4.574 7.943 46.271", "Si -2.571 6.098 44.188", "Si -3.363 4.194 47.247", "Pt -6.513 7.309 50.924", "Pt -4.588 5.385 51.614", "Si -4.563 7.926 52.270", "Si -2.638 6.001 50.268", "Si 3.737 7.454 43.221", "Pt 2.404 8.555 44.925", "Pt 5.777 8.159 47.954", "Pt -0.178 13.740 48.551", "Pt 4.525 6.826 45.604", "Si 3.786 7.479 49.333", "Si 4.422 9.238 46.248", "Si 6.399 7.413 44.230", "Si -2.083 13.161 47.250", "Pt 2.470 8.593 50.924", "Pt 4.395 6.668 51.614", "Si 4.420 9.209 52.270", "Si 6.345 7.284 50.268", "Si -0.152 11.267 43.215", "Pt -1.460 12.380 44.933", "Pt 1.931 12.009 47.949", "Pt 3.676 9.900 48.542", "Pt 0.671 10.666 45.599", "Si -0.060 11.325 49.337", "Si 0.550 13.070 46.258", "Si 2.553 11.247 44.225", "Si 1.770 9.313 47.250", "Pt -1.380 12.442 50.924", "Pt 0.545 10.517 51.614", "Si 0.570 13.059 52.270", "Si 2.495 11.134 50.268"], "doped": ["Si 7.388 7.701 7.913", "Si 0.037 1.927 9.198", "Si -5.742 5.779 10.557", "Si -5.777 7.705 11.917", "Si 3.847 11.556 13.277", "Si -3.848 5.783 14.638", "Si -1.922 1.935 15.998", "Si -1.921 3.861 17.359", "Si -0.311 3.851 7.913", "Si 0.037 5.776 9.198", "Si -5.742 9.629 10.557", "Si 1.922 3.855 11.917", "Si -3.852 7.707 13.277", "Si -3.848 9.632 14.638", "Si -1.922 5.785 15.998", "Si -1.921 7.710 17.359", "Si 3.539 11.551 7.913", "Si -3.813 5.776 9.198", "Si -1.892 1.929 10.557", "Si -1.928 3.855 11.917", "Si 7.697 7.707 13.277", "Si 0.002 1.933 14.638", "Si -5.772 5.785 15.998", "Si -5.771 7.710 17.359", "Si -4.161 7.701 7.913", "Si -3.813 9.626 9.198", "Si -1.892 5.779 10.557", "Si -1.928 7.705 11.917", "Si -0.003 3.857 13.277", "Si 0.002 5.783 14.638", "Si 1.927 1.935 15.998", "Si 1.928 3.861 17.359", "Si 3.538 3.851 7.913", "Si 3.886 5.776 9.198", "Si -1.892 9.629 10.557", "Si -1.928 11.554 11.917", "Si -0.003 7.707 13.277", "Si 0.002 9.632 14.638", "Si 1.927 5.785 15.999", "Si 1.928 7.710 17.359", "Si 3.538 7.701 7.913", "Si 3.886 9.626 9.198", "Si -1.892 13.478 10.557", "Si 5.771 7.705 11.917", "Si -0.003 11.556 13.277", "Si 0.002 13.482 14.638", "Si 1.927 9.634 15.998", "Si 1.928 11.560 17.359", "Si -0.311 7.701 7.913", "Si 0.037 9.626 9.198", "Si 1.958 5.779 10.558", "Si 1.922 7.705 11.917", "Si 3.847 3.857 13.277", "Si 3.851 5.783 14.638", "Si -1.922 9.634 15.999", "Si -1.921 11.560 17.359", "Si -0.311 11.551 7.913", "Si 0.037 13.476 9.198", "Si 1.958 9.629 10.558", "Si 1.922 11.554 11.917", "Si 3.847 7.707 13.277", "Si 3.852 9.632 14.638", "Si 5.777 5.785 15.998", "Si 5.778 7.710 17.359", "H 5.915 7.701 7.710", "H -7.444 7.701 6.540", "H 0.256 3.851 6.540", "H -1.784 3.851 7.710", "H -3.594 3.851 6.540", "H 2.065 11.551 7.710", "H -3.594 7.701 6.540", "H -5.634 7.701 7.710", "H 2.065 3.851 7.710", "H -3.594 11.551 6.540", "H 4.105 7.701 6.540", "H 2.065 7.701 7.709", "H 0.256 7.701 6.540", "H -1.784 7.701 7.709", "H 0.256 11.551 6.540", "H -1.784 11.551 7.710", "Si 0.004 0.013 18.720", "Si 0.005 1.938 20.081", "Si -5.768 5.790 21.443", "Si -5.765 7.716 22.803", "Si -3.841 3.868 24.165", "Si -3.838 5.794 25.525", "Si -1.908 1.946 26.885", "Si -1.901 3.874 28.243", "Si 0.010 15.414 29.594", "Si 0.004 3.863 18.721", "Si 0.006 5.788 20.081", "Si 1.931 1.940 21.441", "Si 1.933 3.865 22.801", "Si -3.840 7.719 24.165", "Si -3.836 9.645 25.526", "Si -1.909 5.796 26.882", "Si -1.910 7.715 28.250", "Si 0.017 3.866 29.621", "Si -3.846 3.862 18.719", "Si -3.845 5.788 20.080", "Si -1.919 1.940 21.443", "Si -1.917 3.866 22.803", "Si 0.009 0.018 24.162", "Si 0.012 1.944 25.521", "Si -5.765 5.794 26.882", "Si -5.764 7.721 28.237", "Si 3.864 11.554 29.582", "Si -3.846 7.712 18.720", "Si -3.844 9.638 20.080", "Si -1.920 5.790 21.441", "Si -1.918 7.715 22.801", "Si 0.010 3.869 24.162", "Si 0.013 5.795 25.522", "Si 1.938 1.947 26.882", "Si 1.936 3.867 28.251", "Si -3.842 7.703 29.599", "Si 3.853 3.863 18.720", "Si 3.855 5.789 20.081", "Si -1.919 9.640 21.441", "Si -1.919 11.566 22.801", "Si 0.007 7.718 24.161", "Si 0.003 9.642 25.522", "Si 1.932 5.796 26.893", "Si 1.934 7.729 28.248", "Si 3.862 3.880 29.610", "Si 3.853 7.713 18.720", "Si 3.855 9.638 20.081", "Si 5.779 5.792 21.442", "Si 5.780 7.716 22.805", "Si 0.005 11.568 24.163", "Si 0.007 13.493 25.524", "Si 1.924 9.647 26.882", "Si 1.926 11.570 28.245", "Si 3.857 7.745 29.611", "Si 0.004 7.712 18.720", "Si 0.005 9.638 20.081", "Si 1.931 5.791 21.442", "Si 1.933 7.718 22.803", "Si 3.857 3.868 24.163", "Si 3.853 5.792 25.525", "Si -1.915 9.646 26.894", "Si -1.913 11.579 28.251", "Si 0.015 7.729 29.615", "Si 0.004 11.563 18.721", "Si 0.005 13.488 20.082", "Si 1.931 9.641 21.442", "Si 1.932 11.565 22.805", "Si 3.855 7.720 24.168", "Si 3.859 9.647 25.531", "Si 5.778 5.797 26.882", "Si 5.779 7.719 28.244", "Si 0.006 11.597 29.622", "Si -0.017 1.919 30.964", "Si 1.959 13.466 32.365", "Si -5.698 7.708 33.680", "Si -3.792 3.889 35.102", "Si -3.684 5.893 36.337", "Si 0.033 5.801 30.975", "Si -5.773 9.600 32.269", "Si 1.940 3.820 33.591", "Si -3.753 7.822 35.042", "Si -3.214 9.721 36.368", "Si -3.857 5.758 30.942", "Si 5.787 9.634 32.388", "Si -1.885 3.882 33.714", "Si -7.614 7.666 35.027", "Si 0.238 1.977 36.224", "Si -3.832 9.635 30.942", "Si -1.931 5.750 32.272", "Si -1.916 7.665 33.592", "Si 0.090 3.959 35.024", "Si 0.636 5.852 36.359", "Si 3.861 5.824 30.961", "Si -1.913 9.649 32.309", "Si -1.943 11.623 33.620", "Si -0.018 7.678 34.959", "Si -0.778 9.547 36.191", "Si 3.875 9.669 30.991", "Si 5.772 5.866 32.334", "Si 5.747 7.736 33.817", "Si -0.119 11.546 35.100", "Si -0.042 13.478 36.494", "Si 0.016 9.668 30.966", "Si 1.964 5.828 32.349", "Si 1.948 7.812 33.693", "Si 3.837 3.842 34.957", "Si 3.079 5.710 36.205", "Si 0.023 13.525 31.000", "Si 1.940 9.707 32.333", "Si 1.909 11.571 33.800", "Si 3.772 7.764 35.233", "Si 3.831 9.789 36.681", "Pt 0.097 6.261 38.696", "Pt 3.111 5.469 41.973", "Pt -2.759 11.160 42.606", "Pt 1.724 3.939 39.518", "Si 2.121 6.323 39.975", "Si 3.750 4.853 38.283", "Si -4.574 10.539 41.116", "Pt -3.781 10.099 38.709", "Pt -0.750 9.308 41.957", "Pt 1.090 7.314 42.595", "Pt -2.130 7.767 39.508", "Si -1.726 10.157 39.951", "Si -0.082 8.730 38.278", "Si -0.742 6.711 41.108", "Si 6.083 9.355 37.585", "Pt -2.684 3.415 39.056", "Pt 0.528 2.899 41.953", "Pt -5.271 8.652 42.563", "Ni -0.438 1.865 39.660", "Si -0.606 4.169 40.051", "Si 1.568 1.855 38.152", "Si -7.262 8.090 41.246", "Si 2.045 13.383 37.581", "Pt -6.569 7.368 39.098", "Pt -3.409 6.669 41.868", "Pt -1.436 4.799 42.494", "Si -4.453 7.951 40.006", "Si -2.202 5.667 38.167", "Si -3.468 4.228 41.147", "Pt 2.264 8.455 39.015", "Pt 5.762 8.145 41.942", "Pt -0.215 13.720 42.610", "Pt 4.504 6.753 39.711", "Si 4.358 9.120 40.201", "Si 6.469 7.093 38.252", "Si -2.079 13.064 41.245", "Pt -1.582 12.301 39.008", "Pt 1.901 11.997 41.954", "Pt 3.644 9.871 42.597", "Pt 0.671 10.647 39.721", "Si 0.503 13.026 40.189", "Si 2.608 11.139 38.359", "Si 1.775 9.233 41.243", "Si 1.135 4.850 43.230", "Pt -0.147 6.000 44.914", "Pt 3.208 5.583 47.952", "Pt -2.738 11.175 48.560", "Pt 1.944 4.240 45.618", "Si 1.218 4.904 49.339", "Si 1.851 6.652 46.269", "Si 3.842 4.803 44.261", "Si -4.642 10.586 47.258", "Pt -0.097 6.026 50.924", "Pt 1.828 4.101 51.614", "Si 1.853 6.643 52.271", "Si 3.778 4.718 50.268", "Si -2.742 8.660 43.195", "Pt -3.982 9.847 44.936", "Pt -0.637 9.434 47.955", "Pt 1.108 7.326 48.555", "Pt -1.907 8.075 45.606", "Si -2.632 8.753 49.337", "Si -1.996 10.490 46.274", "Si -0.012 8.649 44.254", "Si -0.799 6.737 47.253", "Pt -3.946 9.876 50.924", "Pt -2.021 7.951 51.614", "Si -1.996 10.492 52.271", "Si -0.071 8.567 50.268", "Si -1.438 2.356 43.222", "Pt -2.712 3.462 44.896", "Pt 0.642 3.010 47.957", "Pt -5.305 8.606 48.565", "Pt -0.618 1.696 45.608", "Si -1.349 2.338 49.340", "Si -0.720 4.102 46.268", "Si 1.286 2.259 44.228", "Si -7.218 8.044 47.264", "Pt -2.663 3.460 50.924", "Pt -0.738 1.535 51.614", "Si -0.713 4.076 52.271", "Si 1.212 2.151 50.268", "Si -5.306 6.202 43.237", "Pt -6.572 7.303 44.917", "Pt -3.209 6.856 47.956", "Pt -1.454 4.756 48.561", "Pt -4.471 5.541 45.597", "Si -5.198 6.187 49.342", "Si -4.567 7.949 46.274", "Si -2.575 6.097 44.185", "Si -3.363 4.196 47.253", "Pt -6.513 7.309 50.924", "Pt -4.588 5.385 51.614", "Si -4.563 7.926 52.271", "Si -2.638 6.001 50.268", "Si 3.718 7.438 43.216", "Pt 2.404 8.550 44.928", "Pt 5.773 8.155 47.953", "Pt -0.175 13.745 48.551", "Pt 4.527 6.822 45.603", "Si 3.782 7.476 49.333", "Si 4.418 9.239 46.249", "Si 6.401 7.414 44.232", "Si -2.081 13.162 47.253", "Pt 2.470 8.593 50.924", "Pt 4.395 6.668 51.614", "Si 4.420 9.209 52.271", "Si 6.345 7.284 50.268", "Si -0.147 11.278 43.210", "Pt -1.450 12.386 44.937", "Pt 1.927 12.007 47.950", "Pt 3.677 9.901 48.545", "Pt 0.674 10.666 45.599", "Si -0.063 11.324 49.336", "Si 0.557 13.079 46.256", "Si 2.554 11.252 44.227", "Si 1.770 9.313 47.251", "Pt -1.380 12.442 50.924", "Pt 0.545 10.517 51.614", "Si 0.570 13.059 52.271", "Si 2.495 11.134 50.268"]}, "notes_on_the_results": {"warnings": ["At the interface r²SCAN puts Ni 0.16 eV lower as an interstitial, so the main values aren't those of its lowest site.", "In r²SCAN the Fermi level of the clean and doped cells lies at or past a band edge of Si. Carriers then limit the shift, which depends on the method's gap and the slab's thickness."]}, "run_times": ["r²SCAN relaxation in our DFT code, 2 runs (313 atoms): 753 to 1,161 s each on 16 vCPUs (AMD EPYC).", "search of the dopant's sites with the learned potential PET-MAD (313 atoms): 1,804 s on 16 vCPUs (AMD EPYC).", "r²SCAN relaxation in our DFT code, 21 runs (313 to 314 atoms): 833 to 2,098 s each on 32 vCPUs (AMD EPYC).", "r²SCAN single point in our DFT code, 12 runs (2 to 314 atoms): 3 to 445 s each on 16 vCPUs (AMD EPYC).", "run in our DFT code that needed a larger machine, 2 runs (314 atoms): 1,440 to 1,656 s each on 32 vCPUs (AMD EPYC).", "r²SCAN relaxation in our DFT code, 2 runs (314 atoms): 493 to 872 s each on 60 vCPUs (Intel Xeon).", "r²SCAN single point in our DFT code, 10 runs (313 to 314 atoms): 462 to 784 s each on 32 vCPUs (AMD EPYC).", "HSE06 single point in our DFT code, 10 runs (313 to 314 atoms): 331 to 637 s each on 60 vCPUs (AMD EPYC, Intel Xeon).", "HSE06 single point in our DFT code (2 atoms): 7 s on 16 vCPUs (AMD EPYC).", "HSE06 single point in our DFT code (8 atoms): 70 s on 16 vCPUs (AMD EPYC).", "r²SCAN band edges of a bulk crystal in our DFT code, 2 runs (2 atoms): 5 s each on 16 vCPUs (AMD EPYC).", "HSE06 band edges of a bulk crystal in our DFT code (2 atoms): 7 s on 16 vCPUs (AMD EPYC)."]}